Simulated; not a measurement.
{"material": "amorphous Zr₄₇Al₃₁Hf₁₁Y₁₁ oxynitride with 12% N", "nominal_atomic_percent": {"Al": 11.53, "Hf": 4.09, "N": 7.54, "O": 55.27, "Y": 4.09, "Zr": 17.48}, "how_its_cells_were_made": "The learned potential PET-MAD-S 1.6 cooled 6 melts of about 100 atoms (starting temperature 3500 to 4100 K) at 77 to 91 K/ps, with its pressure corrected to DFT's, to 45% of their starting temperature, and then to 300 K in a few ps. VASP, in r²SCAN+rVV10 without spin, then relaxed each glass's atoms and volume at 0 K. Springs kept the hot anions from pairing. So fast a quench leaves more disorder than a real glass has, and the composition may really crystallise or unmix.", "cell": "Number 3 of 6. One cell's values scatter about the glass's.", "atoms_in_the_cell": {"Al": 11, "Hf": 4, "N": 7, "O": 54, "Y": 4, "Zr": 17}, "structure": {"method": "A learned potential's quench, last relaxed in r²SCAN+rVV10 by our DFT code.", "cubic_cell_side_angstrom": 10.634, "positions_angstrom": {"Al": [[0.18, 4.71, 1.61], [7.73, 5.45, 2.33], [4.18, 8.63, 2.95], [4.92, 5.84, 4.08], [1.48, 2.09, 3.07], [7.49, 2.04, 5.07], [0.98, 8.12, 8.78], [7.22, 6.86, 5.1], [8.36, 9.79, 5.28], [10.09, 7.04, 3.32], [3.36, 4.83, 0.0]], "Hf": [[6.86, 9.18, 7.98], [7.74, 8.78, 2.4], [4.64, 6.09, 7.36], [1.05, 9.8, 2.46]], "N": [[2.84, 8.91, 1.63], [7.68, 8.36, 6.32], [5.23, 9.79, 9.85], [4.11, 4.25, 3.84], [0.4, 0.71, 3.6], [9.73, 6.23, 8.23], [2.78, 5.39, 6.42]], "O": [[10.21, 9.11, 8.22], [0.26, 6.7, 4.87], [7.93, 10.35, 3.66], [7.93, 0.18, 8.8], [0.32, 2.91, 1.8], [7.95, 0.67, 6.13], [3.92, 6.41, 0.58], [1.94, 3.47, 8.83], [3.72, 7.11, 3.74], [5.53, 6.57, 5.6], [10.05, 9.46, 5.59], [10.35, 1.11, 9.18], [3.59, 7.93, 6.76], [2.79, 1.63, 4.43], [8.09, 10.08, 0.9], [9.37, 4.84, 0.5], [4.01, 2.53, 6.76], [2.39, 1.16, 1.72], [8.05, 1.98, 0.64], [2.77, 10.55, 6.61], [8.52, 5.79, 5.74], [1.07, 3.59, 4.17], [3.13, 1.11, 9.52], [1.76, 9.03, 4.3], [8.24, 3.17, 6.24], [1.13, 7.58, 7.06], [7.89, 8.29, 9.58], [1.69, 4.88, 0.59], [5.75, 8.47, 2.07], [10.04, 8.66, 2.47], [2.34, 9.12, 9.46], [6.17, 4.8, 7.32], [8.7, 3.29, 8.77], [7.32, 5.59, 9.58], [0.04, 1.57, 6.4], [0.07, 8.02, 10.47], [4.12, 4.87, 9.0], [5.86, 1.88, 4.48], [5.4, 10.35, 7.07], [1.83, 6.58, 9.3], [4.51, 9.87, 4.14], [7.82, 6.94, 1.32], [6.02, 2.39, 9.54], [8.43, 7.65, 3.97], [6.7, 4.21, 1.59], [5.44, 7.68, 8.41], [0.7, 6.42, 2.15], [3.94, 3.28, 0.48], [9.37, 5.25, 3.08], [0.11, 0.12, 0.85], [8.62, 2.66, 3.85], [10.58, 4.27, 6.68], [5.24, 0.84, 1.37], [6.61, 5.93, 3.59]], "Y": [[9.19, 1.19, 2.32], [5.03, 2.85, 2.38], [1.23, 2.09, 10.48], [5.85, 7.43, 10.63]], "Zr": [[1.01, 0.1, 5.48], [7.5, 3.67, 10.41], [9.15, 1.64, 7.62], [9.8, 4.07, 4.87], [3.76, 9.47, 8.04], [1.97, 7.14, 0.69], [4.08, 2.78, 8.75], [9.61, 9.97, 9.94], [1.26, 5.14, 7.9], [2.91, 3.62, 5.26], [9.76, 7.53, 6.51], [6.59, 0.6, 10.51], [9.08, 6.65, 10.1], [3.64, 10.52, 0.48], [2.27, 7.33, 5.33], [8.11, 4.85, 7.56], [4.45, 0.66, 5.41]]}}, "density": {"method": "The volume that VASP's r²SCAN+rVV10 gave after the learned potential's quench.", "known_error": "It was 4% from the measured density (root mean square) in 45 oxide glasses and dense films.", "g_per_cm3": 5.36}, "thermal_conductivity": {"method": "Calculated by the harmonic theory of Allen and Feldman, in r²SCAN+rVV10 without spin, by our plane-wave PAW DFT code. That relaxed the cell's atoms again at its volume, to 0.003 eV/Å, and found its force constants by perturbation theory, at 500 eV and Γ. They were interpolated to 4×4×4 wavevectors, with the long-ranged forces of the Born charges. A mode's diffusivity sums its couplings to the others by the heat flux, and we gave that sum's delta function a Gaussian's standard deviation of 1.3 meV, which is four spacings of the lower half of the modes. The modes have Bose–Einstein statistics, and the structure is frozen at every temperature. Anharmonicity, the long free paths of sound waves, any electrons' heat and a film's interfaces are left out.", "known_error": "It usually reads low, and it failed its check on films. For about 55 bulk oxide glasses at room temperature, it gave a median 0.8 of the measured value, and 0.65 to 1.1 for eight in ten. About a quarter of those were measured as diffusivities, which we multiplied by our own heat capacities. For 19 oxide and nitride films the median was 0.8 too, but that range was 0.5 to 1.6, and it predicted the changes between one laboratory's films no better than assuming none. In–Zn and In–Ga–Zn oxides read 0.45 to 0.75, and no oxide of Hf or Zr could be checked. Other temperatures are nearly unchecked, and the cold values can be much lower still, as Si₃N₄'s was at 100 K.", "at_300_k_w_per_m_k": 0.962, "along_x_y_and_z_at_300_k_w_per_m_k": [0.948, 0.956, 0.984], "by_temperature_w_per_m_k": {"100 K": 0.454, "150 K": 0.646, "200 K": 0.787, "250 K": 0.889, "300 K": 0.962, "400 K": 1.06, "500 K": 1.11, "600 K": 1.14}}, "dielectric_response": {"method": "Perturbation theory in r²SCAN+rVV10 by our DFT code, on a shifted 2×2×2 mesh, with the ions' part from the harmonic modes at Γ. One soft mode can dominate that part in a cell.", "known_error": "These weren't themselves checked against measurements. In 356 oxide cells both constants were a median 2% above those of a method in VASP, whose static constant erred by about 25% against measured oxides. That one was 1.6 to 1.8 times too high for five of nine films with much La or Zr, and only 0.4 to 0.6 of the four highest measured constants, those of Nb₂O₅, SrTa₂O₆, LaLuO₃ and a bismuth borate.", "electronic_dielectric_constant": 4.35, "static_dielectric_constant": 20.1, "mean_born_charges_e": {"Al": 2.96, "Hf": 4.88, "N": -3.04, "O": -2.43, "Y": 4.02, "Zr": 4.95}}, "run_times": ["r²SCAN+rVV10 relaxation, perturbation theory with a field and Allen–Feldman sums in our DFT code (97 atoms): 499 s on 16 vCPUs (AMD EPYC)."]}